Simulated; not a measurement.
{"formula": "KCuF3", "space_group": "I4/mcm", "property": "relaxed structure and ground state", "method": {"name": "rev-vdW-DF2", "program": "VASP 6.6.1", "in_general": "The crystal is relaxed with density functional theory in VASP, a plane-wave PAW code, using rev-vdW-DF2, a nonlocal van der Waals functional, with spin. DFT starts from a learned potential's guess (PET-MAD or PET-OMat) where that lies near the starting structure, and from the starting structure too where the guess goes far. A few collinear magnetic orders are tried wherever a moment survives, and the relaxation keeps the starting symmetry unless such an order lowers it. All this is at 0 K, for perfectly ordered crystals, without zero-point energy, spin–orbit coupling or a Hubbard U. VASP gives the energies, forces and stresses, and our own optimiser moves the atoms and the cell, with the stress corrected for the finite cutoff."}, "structure": {"cell": {"a": 5.834, "c": 7.897}, "sites": [["K", "4a", 0, 0, 0.25], ["Cu", "4d", 0, 0.5, 0], ["F", "4b", 0, 0.5, 0.25], ["F", "8h", 0.2331, 0.7331, 0]], "relaxed_in": "rev-vdW-DF2", "starting_structure": "a measured one from the Crystallography Open Database", "before_relaxation": {"space_group": "I4/mcm", "cell": {"a": 5.86, "c": 7.853}, "sites": [["K", "4a", 0, 0, 0.25], ["Cu", "4d", 0, 0.5, 0], ["F", "4b", 0, 0.5, 0.25], ["F", "8h", 0.223, 0.723, 0]]}}, "values": {"volume_Å3_per_atom": 13.44, "density_g_per_cm3": 3.95, "formation_energy_eV_per_atom": -2.21, "band_gap_eV": 0.16, "least_direct_gap_eV": 0.22, "magnetic_order": "antiferromagnetic", "net_spin_moment_μB_per_formula_unit": 0.0, "largest_atomic_spin_moment_μB": 0.58}, "measured": ["Measured at an unlisted temperature: a = 5.860 Å and c = 7.853 Å (Physics and Chemistry of Minerals 23, 141, 1996; COD 9006349). The relaxed volume is 0.3% smaller. In the measured cell, the relaxed fractional coordinates put every atom within 0.09 Å of its measured place."], "notes_on_the_results": {"notes": ["Relaxed KCuF₃: space group I4/mcm, 10 atoms in the primitive cell, 13.44 Å³ per atom, 3.95 g/cm³", "Neighbours: K has 12 F (8 at 2.86 and 4 at 2.92 Å) [KF₁₂ cuboctahedron]. Cu has 6 F (2 at 1.92, 2 at 1.97 and 2 at 2.20 Å) [CuF₆ octahedron, uneven bonds]. F1 has 2 Cu at 1.97 Å (180° apart) and 4 K at 2.92 Å. F2 has 2 Cu at 1.92 and 2.20 Å (180° apart) and 4 K at 2.86 Å. The shortest K–Cu distance is 3.52 Å, K–K 3.95 Å and Cu–Cu 3.95 Å.", "Formation energy: −2.210 eV per atom, from bcc K (space group Im-3m), fcc Cu (space group Fm-3m) and F₂ molecules.", "Magnetism: antiferromagnetic, with no net moment. Spins are opposed in all of the Cu–Cu pairs at 3.95 Å and in none at 4.12 Å. The spins form alternating (001) layers, 3.9 Å apart. In the usual tetragonal axes of the undistorted crystal, they are (110) layers. The pairs that F bridges at over 140° are Cu–F–Cu at 3.95 Å (180°), all opposed; and Cu–F–Cu at 4.12 Å (180°), all parallel. The moments within atomic spheres, whose radii are about 0.4 of each atom's shortest bond and so grow with it, are Cu ±0.58, F2 ±0.07 μB.", "This is the lowest state found from 11 collinear starts. On the structure relaxed from parallel spins, rougher runs with fewer k-points give the states these energies in meV per Cu, by the share of Cu–Cu pairs that are opposed: half at 4.03 Å (0.4 μB on Cu), −9.7; this order (1/3 at 4.03 Å), −4.9; 2/3 at 4.03 Å (0.2 μB on Cu), −4.8; parallel, 0. With each relaxed and with the full k-points, this state lies 31 meV per Cu below parallel spins. The order that is lowest in the list was relaxed too, and ended clearly higher. The list leaves out the state without moments, which lies at +1.0.", "This order ends lower than in the list, after a relaxation that strains the crystal by up to 2.3% and shifts atoms by up to 0.14 Å.", "Band gap (rev-vdW-DF2): 0.16 eV, indirect. The least direct gap is 0.22 eV. That is in the zone of the magnetic cell, which is twice as large as the crystal's primitive cell and folds its bands."]}, "run_times": {"this_calculation": ["VASP, rev-vdW-DF2 single point, 9 runs (10 atoms, light settings): from 47 s (5×5×5 k-mesh) to 3.4 min (128 k-points, spin-polarised) on 16 vCPUs, summing to 14 min.", "VASP, rev-vdW-DF2 single point, 8 runs (20 atoms, 64 k-points, spin-polarised, light settings): 84 s to 48 min each on 32 vCPUs, summing to 92 min.", "The learned potential PET-OMat, finite-difference Hessian to precondition DFT's relaxation, 10 runs: from 9 s (10 atoms) to 13 s (20 atoms) on 4 vCPUs (AMD EPYC), summing to 1.8 min.", "VASP, rev-vdW-DF2 relaxation, 4 runs (10 atoms): from 4.3 min (144 k-points, 6 steps) to 46 min (432 k-points, spin-polarised, 5 steps) on 16 vCPUs (AMD EPYC), summing to 80 min.", "VASP, rev-vdW-DF2 relaxation, 6 runs (20 atoms, spin-polarised): from 5.6 min (36 k-points, 3 steps) to 47 min (72 k-points, 9 steps) on 32 vCPUs, summing to 1.9 h.", "VASP, rev-vdW-DF2 single point with band energies (20 atoms, 216 k-points, bands at 148 k-points, spin-polarised): 16 min on 32 vCPUs (Intel Xeon).", "Together these used 143 vCPU-hours."]}}